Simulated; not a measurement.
{"formula": "Na2Ni2FeO6", "space_group": "C2/m", "property": "Bader charges", "method": {"name": "r²SCAN+U (U = 2.4 eV on Ni and 2.5 eV on Fe), with Bader's analysis of the density", "program": "our DFT code", "known_error": "In our tests on over 100 crystals, our DFT code's and VASP's mean charges of an element differed by 0.01 e in the median, and by about 0.3 e at most, in perchlorates, where our DFT code's match a calculation with all the electrons."}, "notes": ["A Bader charge is not an oxidation state: in a salt it's usually smaller, and in an alloy it also counts how the atoms share the space.", "Our own script averages the atoms' charges, and gives any maximum of the density on a bond between two like atoms of a non-metal or metalloid to those atoms.", "The remaining notes are on the crystal's structure and ground state.", "In our tests on oxides, the gap in r²SCAN with a U missed measured ones by 0.5 eV on average, and was about as often too wide as too narrow.", "r²SCAN+U can choose the wrong magnetic order, or give one to a crystal that really has none."], "caution": "The crystal's structure or ground state is in some doubt; see the notes after the results.", "structure": {"cell": {"a": 5.288, "b": 8.338, "c": 5.751, "beta": 110.55}, "sites": [["Na", "4g", 0, 0.175, 0], ["Ni", "4h", 0, 0.3352, 0.5], ["Fe", "2c", 0, 0, 0.5], ["O", "4i", 0.2802, 0, 0.3089], ["O", "8j", 0.2093, 0.1656, 0.6896]], "relaxed_in": "r²SCAN+U (U = 2.4 eV on Ni and 2.5 eV on Fe)", "starting_structure": "a calculated one from the Open Quantum Materials Database"}, "values": {"mean_charges_e": {"Na": 0.88, "Ni": 1.44, "Fe": 1.94, "O": -1.1}, "mean_basin_volumes_Å3": {"Na": 8.0, "Ni": 7.7, "Fe": 6.9, "O": 13.4}}, "ground_state": {"method": "r²SCAN+U", "program": "our DFT code", "energy_above_hull_meV_per_atom": 28, "magnetic_order": "antiferromagnetic", "kind_of_order_is_decided_in_this_method": false}, "notes_on_the_results": {"notes": ["The remaining notes are on the crystal's structure and ground state.", "The magnetic order is undecided, since the lowest states are too close to rank with confidence.", "The gap depends on the order: in r²SCAN+U and on the same k-points, another state, with a net moment of 2.0 μB per formula unit, has a gap that is 0.12 eV narrower."]}, "run_times": {"this_property": ["Our DFT code, r²SCAN+U single point with Bader charges (22 atoms, 192 k-points, spin-polarised): 45 s on 16 vCPUs (Intel Xeon)."]}}